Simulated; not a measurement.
{"formula": "Ba3MgSb2O9", "space_group": "P6_3/mmc", "property": "lattice thermal conductivity", "of": {"temperature_K": 300}, "method": {"name": "the phonons' Boltzmann equation with three-phonon, four-phonon and isotope scattering, and wave-like tunnelling between branches, on forces from r²SCAN", "program": "The DFT code, phono3py 4.13 and FourPhonon 1.3, with our own scripts for the force constants", "known_error": "In our test of r²SCAN near 300 K on 44 crystals that are bonded in three dimensions, it lay typically 13% above single crystals' measured values and 50% above polycrystals', and one in ten was off by a factor of 2."}, "notes": ["The conductivity is a mean over directions, for the perfect lattice as it is at 0 K, whether or not that survives to this temperature.", "The force constants were fitted to the forces in 44 randomly displaced supercells, with Born charges found by perturbation theory with r²SCAN.", "The strongest bonds set the cubic forces' share, which says little of a loosely held atom.", "The carriers' medians are weighted by the heat that each mode carries, and that of the free path needn't be the product of the other two. These medians follow whichever modes still carry the heat, so more scattering can raise them.", "Branches are counted from the lowest at each wavevector.", "The phonons' mesh has 147 wavevectors, and a listed mode's share of the heat is that of all its equivalent wavevectors together. The modes nearest Γ also stand for the longer waves that the mesh misses, so their shares, and those of the lowest frequencies, depend on the mesh.", "Tunnelling between branches is in the conductivity, and is left out of the shares of the heat and of the medians.", "The grains' walls are taken to scatter every phonon. The values by axis within one grain have the bulk crystal's tunnelling.", "An element's sites are numbered in the order in which the structure lists them.", "Wavevectors q are in the reciprocal axes of the conventional cell.", "The values leave out spin–orbit coupling.", "The remaining notes are on the crystal's structure and ground state.", "The gap in r²SCAN is typically 20 to 30% too narrow, by our tests."], "structure": {"cell": {"a": 5.859, "c": 14.459}, "sites": [["Ba", "2b", 0, 0, 0.25], ["Ba", "4f", "1/3", "2/3", 0.0891], ["Mg", "2a", 0, 0, 0], ["Sb", "4f", "1/3", "2/3", 0.6512], ["O", "6h", 0.5185, 0.037, 0.25], ["O", "12k", 0.1692, 0.3384, 0.5837]], "relaxed_in": "r²SCAN", "starting_structure": "a measured one from the Crystallography Open Database"}, "values": {"conductivity_W_per_m_K": 3.2, "conductivity_by_axis_W_per_m_K": {"a": 3.1, "b": 3.1, "c": 3.4}, "isotopically_pure_conductivity_W_per_m_K": 3.3, "conductivity_in_100_nm_grains_W_per_m_K": 2.6, "conductivity_by_axis_within_one_100_nm_grain_W_per_m_K": {"a": 2.5, "b": 2.5, "c": 2.7}, "frequency_below_which_heat_is_carried_in_100_nm_grains_cm-1": {"50%": 71, "90%": 271}, "percent_of_heat_by_the_lowest_three_branches_in_100_nm_grains": 37, "lattice_thermal_diffusivity_mm2_per_s": 1.4, "isochoric_heat_capacity_MJ_per_m3_K": 2.33, "heat_carriers": {"median_free_path_nm": 20, "median_speed_km_per_s": 2.6, "median_lifetime_ps": 6.7, "percent_of_heat_capacity_that_carries_half_the_heat": 1.1}, "frequency_below_which_heat_is_carried_cm-1": {"50%": 62, "90%": 236}, "percent_of_heat_by_frequency_cm-1": {"0 to 50": 27, "50 to 100": 45, "100 to 150": 12, "150 to 200": 4, "200 to 250": 3, "250 to 300": 3, "300 to 350": 1, "350 to 400": 2, "over 400": 4}, "percent_of_heat_by_branch": {"1": 12, "2": 17, "3": 12, "4": 4, "5": 14, "6": 0, "7 to 90": 40}, "modes_that_carry_the_most_heat": [{"branch": 3, "at": "q = (1/7, 0, 0)", "equivalent_wavevectors": 6, "frequency_cm-1": 52, "speed_km_per_s": 5.2, "lifetime_ps": 13, "percent_of_heat": 9.1}, {"branch": 5, "at": "q = (1/7, 0, 1/3)", "equivalent_wavevectors": 12, "frequency_cm-1": 62, "speed_km_per_s": 4.7, "lifetime_ps": 7.5, "percent_of_heat": 7.4}, {"branch": 5, "at": "q = (0, 0, 1/3)", "equivalent_wavevectors": 2, "frequency_cm-1": 46, "speed_km_per_s": 5.6, "lifetime_ps": 26, "percent_of_heat": 6.5}, {"branch": 2, "at": "q = (1/7, 0, 1/3)", "equivalent_wavevectors": 12, "frequency_cm-1": 41, "speed_km_per_s": 3.0, "lifetime_ps": 15, "percent_of_heat": 6.2}, {"branch": 2, "at": "q = (1/7, 0, 0)", "equivalent_wavevectors": 6, "frequency_cm-1": 29, "speed_km_per_s": 3.0, "lifetime_ps": 15, "percent_of_heat": 3.5}, {"branch": 1, "at": "q = (1/7, 0, 1/3)", "equivalent_wavevectors": 12, "frequency_cm-1": 35, "speed_km_per_s": 2.8, "lifetime_ps": 9.1, "percent_of_heat": 3.2}, {"branch": 11, "at": "q = (1/7, 1/7, 1/3)", "equivalent_wavevectors": 12, "frequency_cm-1": 89, "speed_km_per_s": 3.5, "lifetime_ps": 5.6, "percent_of_heat": 2.5}, {"branch": 1, "at": "q = (1/7, 0, 0)", "equivalent_wavevectors": 6, "frequency_cm-1": 24, "speed_km_per_s": 2.5, "lifetime_ps": 13, "percent_of_heat": 2.1}], "heat_capacity_weighted_anharmonic_linewidth_percent_of_frequency": 2.2, "cubic_forces_at_classical_thermal_displacements_percent_of_harmonic": 15, "four_phonon_percent_of_heat_carrying_phonons_scattering": 12, "tunnelling_percent_of_conductivity": 12}, "ground_state": {"method": "r²SCAN", "program": "dft", "energy_above_hull_meV_per_atom": 0, "magnetic_order": "none"}, "notes_on_the_results": {"notes": ["The conductivity would be 14% higher without four-phonon scattering, and 1% lower in the relaxation-time approximation.", "Our own correction for the longest sound waves, which phono3py's mesh samples poorly, gives 14% of the conductivity.", "Tunnelling isn't calculated again for the mean values without four-phonon scattering, with one isotope of each element and in grains, but is held at 0.38 W/(m K).", "By the fitted force constants, the lowest optical mode at Γ is 56 cm⁻¹, moving the atoms mostly perpendicular to c, with 57% of its kinetic energy on Ba (31% on Ba2 and 27% on Ba1), 26% on Sb and 16% on O (12% on O2); and the lowest mode of the waves that double the cell, at A, is 31 cm⁻¹, moving the atoms mostly perpendicular to c, with 52% of its kinetic energy on Ba (36% on Ba2 and 16% on Ba1), 27% on Sb and 18% on O (13% on O2). Under 40 cm⁻¹ the fit can be off by tens of cm⁻¹, and can hide a weak instability.", "A separate calculation of its harmonic spectrum, by frozen waves, found no imaginary mode at its own wavevectors."]}, "run_times": {"this_property": ["Drawing of randomly displaced supercells: 2 s on 4 vCPUs (AMD EPYC).", "r²SCAN single point, 48 runs: from 10 s (90 atoms, 3 k-points) to 63 s (150 atoms, 6 k-points) on 16 vCPUs (AMD EPYC), summing to 19 min.", "r²SCAN DFPT permittivity and Born charges with their ground state (30 atoms, 32 k-points, further k-points of its own for the field's response): 28 s on 16 vCPUs (AMD EPYC).", "phono3py and FourPhonon, phonon Boltzmann transport with three-phonon scattering and randomly sampled four-phonon processes, after a fit of force constants to given forces (30 atoms, 147 three-phonon q-points): 2.5 min on 16 vCPUs (Intel Xeon).", "Together these used 5.8 vCPU-hours."]}}